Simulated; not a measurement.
{"formula": "SrFeF5", "space_group": "P2_1/c", "property": "electronic permittivity and Born charges", "method": {"name": "HSE06 perturbation theory, with the ions held, on the structure from r²SCAN+U (U = 2.5 eV on Fe), in its magnetic order", "program": "dft", "known_error": "In our tests of HSE06 on 15 magnetic insulators, beside four in which it gave no value or didn't finish, the electronic permittivity was typically 6% from the measured one, and no crystal's mean error was much over 10%, except in two compounds of Eu, whose values were 20 and 51% too high."}, "notes": ["The indices and the reflectance, at normal incidence, hold well below the gap and above the vibrations, and the polarisability is by Clausius and Mossotti's relation. A single permittivity is a mean over directions, and the single index and the reflectance follow from the mean electronic permittivity. The principal indices are listed lowest first, and the birefringence is their spread.", "Tensors have x along a and y in the plane of a and b, and a Born tensor is that of the atom at its site's listed position, with a row for each direction of the field. An element's sites are numbered in the structure's order.", "The structure's stability wasn't tested in HSE06.", "The remaining notes are on the crystal's structure and ground state.", "In our tests on five chlorides and bromides, the gap in r²SCAN with a U was up to 1.5 eV too narrow. We have tested no fluoride, whose gap may be several eV too narrow.", "r²SCAN+U can choose the wrong magnetic order, or give one to a crystal that really has none."], "structure": {"cell": {"a": 7.048, "b": 7.271, "c": 14.697, "beta": 95.29}, "sites": [["Sr", "4e", 0.0003, 0.1526, 0.1381], ["Sr", "4e", 0.3095, 0.1555, 0.4134], ["Fe", "4e", 0.1893, 0.6829, 0.1247], ["Fe", "4e", 0.4933, 0.6186, 0.3384], ["F", "4e", 0.0036, 0.0117, 0.6081], ["F", "4e", 0.0288, 0.6912, 0.7062], ["F", "4e", 0.0412, 0.6755, 0.5338], ["F", "4e", 0.304, 0.0029, 0.9048], ["F", "4e", 0.3133, 0.1614, 0.2432], ["F", "4e", 0.3167, 0.197, 0.0685], ["F", "4e", 0.3167, 0.5526, 0.2291], ["F", "4e", 0.3428, 0.6687, 0.8499], ["F", "4e", 0.3493, 0.5782, 0.0405], ["F", "4e", 0.3927, 0.6348, 0.6464]], "relaxed_in": "r²SCAN+U (U = 2.5 eV on Fe)", "starting_structure": "a measured one from the Crystallography Open Database"}, "values": {"electronic_permittivity": 2.36, "refractive_index": 1.54, "principal_refractive_indices": [1.524, 1.527, 1.562], "birefringence": 0.038, "reflectance_below_the_gap": 0.045, "electronic_polarisability_Å3_per_formula_unit": 7.0, "electronic_permittivity_tensor": [[2.44, 0, 0.02], [0, 2.33, 0], [0.02, 0, 2.33]], "born_charges_e": [{"site": "Sr1", "mean": 2.54, "tensor": [[2.73, 0.04, 0.04], [0.03, 2.47, -0.04], [-0.02, 0.07, 2.41]]}, {"site": "Sr2", "mean": 2.58, "tensor": [[2.49, 0.06, -0.05], [0.01, 2.62, 0.06], [-0.03, -0.05, 2.63]]}, {"site": "Fe1", "mean": 3.39, "tensor": [[3.59, -0.05, 0.14], [0.12, 3.23, 0.09], [0.12, -0.09, 3.35]]}, {"site": "Fe2", "mean": 3.31, "tensor": [[3.58, -0.15, 0.1], [-0.18, 3.21, -0.08], [0.16, 0.1, 3.14]]}, {"site": "F1", "mean": -1.21, "tensor": [[-1.36, 0.34, -0.1], [0.37, -1.54, 0.02], [-0.13, 0.03, -0.75]]}, {"site": "F2", "mean": -1.16, "tensor": [[-1.17, -0.2, 0.3], [-0.18, -1.1, 0.05], [0.3, 0.03, -1.23]]}, {"site": "F3", "mean": -1.19, "tensor": [[-1.04, -0.2, -0.3], [-0.18, -1.03, -0.26], [-0.3, -0.31, -1.52]]}, {"site": "F4", "mean": -1.17, "tensor": [[-1.42, 0.14, 0.18], [0.12, -1.23, -0.22], [0.25, -0.26, -0.88]]}, {"site": "F5", "mean": -1.15, "tensor": [[-1.38, 0.08, 0.27], [0.08, -0.72, -0.1], [0.28, -0.08, -1.36]]}, {"site": "F6", "mean": -1.17, "tensor": [[-1.25, 0.12, -0.27], [0.14, -0.85, 0.32], [-0.33, 0.32, -1.42]]}, {"site": "F7", "mean": -1.19, "tensor": [[-1.07, 0.08, -0.59], [0.1, -0.83, 0.23], [-0.58, 0.16, -1.68]]}, {"site": "F8", "mean": -1.14, "tensor": [[-1.12, -0.34, 0.09], [-0.4, -1.53, 0.19], [0.05, 0.17, -0.75]]}, {"site": "F9", "mean": -1.19, "tensor": [[-1.32, 0.17, 0.29], [0.2, -1.0, -0.42], [0.33, -0.38, -1.27]]}, {"site": "F10", "mean": -1.22, "tensor": [[-1.27, 0.62, -0.11], [0.62, -1.71, 0.19], [-0.1, 0.14, -0.67]]}]}, "ground_state": {"method": "r²SCAN+U", "program": "dft", "energy_above_hull_meV_per_atom": 0, "magnetic_order": "antiferromagnetic"}, "run_times": {"this_property": ["HSE06 single point (56 atoms, 4 k-points, spin-polarised): 74 s on 16 vCPUs (AMD EPYC).", "HSE06 DFPT permittivity and Born charges with their ground state (56 atoms, 4 k-points, further k-points of its own for the field's response, spin-polarised): 16 min on 32 vCPUs (Intel Xeon).", "Together these used 8.6 vCPU-hours."]}}